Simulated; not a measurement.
{"formula": "RbNiNpS4", "space_group": "P2_1/m", "property": "magnetic ground state among collinear orders", "method": {"name": "r²SCAN", "program": "dft", "known_error": "On compounds of Ce, Yb and the actinides in our tests, it told rightly whether a magnet has a net moment or is an antiferromagnet in 29 of 41, and gave moments to 30 of 43 that have no magnetic order."}, "notes": ["The moments are spins alone, and a site's is that within a sphere whose radius is about 0.4 of its atom's shortest bond.", "A label such as S1 counts that element's sites, in the structure's order.", "The values with spin–orbit coupling rest on a further run, with no atom moved and the spins started along c. All the others leave it out. A small change in an actinide's spin doesn't show that the coupling matters little.", "A partly filled 5f shell has several states in r²SCAN, and a calculation can end in one that is up to 0.1 eV per atom above the lowest, with another gap and another ranking of the magnetic orders.", "The moments on neptunium are the spins alone, without the orbital moment, which opposes the spin and is usually as large or larger. The real moments on neptunium, and their order, may be quite different, or they may vanish.", "r²SCAN puts the filled 5f levels of neptunium too high and the empty ones too low, so the real gap may be much wider than r²SCAN's."], "caution": "Some of these results are doubtful; see the notes after them.", "values": {"magnetic_order": "antiferromagnetic", "kind_of_order_is_decided_in_this_method": true, "net_moment_μB_per_formula_unit": 0.0, "site_moments_μB": {"Ni": [0.88, -0.88], "Np": [2.85, -2.85], "S1": [0.14, -0.14], "S2": [0.1, -0.1]}, "with_spin_orbit": {"sizes_of_spin_moments_μB": {"Ni": 0.87, "Np": 2.66}}, "without_it_on_the_same_k_points": {"sizes_of_spin_moments_μB": {"Ni": 0.88, "Np": 2.85}}, "list_of_orders": [{"order": "the ground state's order (spins opposed in all of the Ni–Np pairs at 3.24 Å, none at 3.56 Å, all at 3.69 Å, none of the Np–Np pairs at 5.81 Å and all of the Ni–Ni pairs at 6.54 Å)", "energy_meV_per_magnetic_atom": -11.4}, {"order": "spins opposed in all of the Ni–Np pairs at 3.24 Å, none at 3.56 Å, all at 3.69 Å, none of the Np–Np pairs at 5.81 Å and none of the Ni–Ni pairs at 6.54 Å", "energy_meV_per_magnetic_atom": -10.3}, {"order": "spins opposed in all of the Ni–Np pairs at 3.24 Å, none at 3.56 Å, none at 3.69 Å, none of the Np–Np pairs at 5.81 Å and all of the Ni–Ni pairs at 6.54 Å", "energy_meV_per_magnetic_atom": -4.6}, {"order": "Ni opposed to Np (spins opposed in all of the Ni–Np pairs at 3.24 Å, all at 3.56 Å, all at 3.69 Å, none of the Np–Np pairs at 5.81 Å and none of the Ni–Ni pairs at 6.54 Å)", "energy_meV_per_magnetic_atom": 0}, {"order": "spins opposed in all of the Ni–Np pairs at 3.24 Å, half at 3.56 Å, all at 3.69 Å, all of the Np–Np pairs at 5.81 Å and half of the Ni–Ni pairs at 6.54 Å", "energy_meV_per_magnetic_atom": 1.4}]}, "structure": {"cell": {"a": 6.611, "b": 5.83, "c": 9.12, "beta": 107.51}, "sites": [["Rb", "2e", 0.2545, 0.25, 0.0558], ["Ni", "2e", 0.7631, 0.25, 0.6741], ["Np", "2e", 0.2555, 0.25, 0.5517], ["S", "2e", 0.5481, 0.25, 0.8157], ["S", "2e", 0.5826, 0.25, 0.4285], ["S", "4f", 0.0104, 0.5029, 0.6999]], "relaxed_in": "r²SCAN", "starting_structure": "a calculated one from the Alexandria database"}, "ground_state": {"method": "r²SCAN", "program": "dft", "energy_above_hull_meV_per_atom": 102}, "notes_on_the_results": {"notes": ["By their coarse meshes of k-points, the list's energies can be several meV off.", "Spins are opposed in all of the Ni–Np pairs at 3.20 Å and in none at 3.55 Å. The spins form alternating (100) layers, 3.2 Å apart. The pairs that S bridges at over 140° are Np–S–Np at 5.83 Å (141°), all parallel.", "This is the lowest state found from 22 collinear starts. The list's distances and energies, per Ni or Np atom, are from rougher runs with fewer k-points, on the structure relaxed from parallel spins. With the two compared states relaxed and with the full k-points, this state lies 12.7 meV per Ni or Np atom below the state that parallel spins led to. Some spins of a parallel start turned over by themselves, so there is no relaxed parallel state to compare with. The list leaves out further states, from −4.4 up."]}}